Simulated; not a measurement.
{"material": "TaNi₂ on AlGaN₂(10-10)", "family": "contacts to nitride semiconductors", "design": {"semiconductor": "AlGaN2", "face": "(10-10)", "contact": "TaNi2"}, "name": "TaNi₂ on AlGaN₂(10-10)", "semiconductor": "AlGaN2", "semiconductor_face": "(10-10)", "contact": "TaNi2", "contact_structure": "relaxed from COD 1522278", "contact_space_group": "I4/mmm", "spin": "none, so any magnetic order is left out", "terminating_element": null, "segregated_element": null, "method": "Periodic cells of alternating semiconductor and contact, each with two interfaces and its own orientation of the contact, which takes the strain. The learned potential PET-MAD chose each cell's endings and arrangement. Our DFT code then relaxed all but the semiconductor's middle in r²SCAN (PAW, 480 eV). A barrier joins r²SCAN's Fermi level to the bulk's HSE06 band edges through the electrostatic potential in that middle, with spin–orbit coupling in the valence edge. It is the named face's, and the interface energy is the mean of that face's and the opposite one's. The interface energy is against the bulk semiconductor and the strained contact, whose strain energy is the learned potential's, at the chemical potentials given, which are in the middle of any range that is left free, and against the pure element for any added atoms. That with no reservoir has each cell at the potentials that favour it least, of those that the two crystals allow with the difference between the two mixed elements held as given. A relaxation has settled once its forces are under 0.12 eV/Å and the next step promises under 0.03 eV, or once they are under 0.35 eV/Å and two steps have gained under 0.03 eV.", "check_against_measurements": {"summary": "This method failed its comparison with measurements on such contacts. Against published electron barriers of 13 contacts on GaN and AlN, it was 1.16 eV off (root mean square), though studies of n-type and p-type layers differ by more than that among themselves. Within one study, the difference between two contacts was 1.00 eV off, which is worse than the 0.42 eV of predicting none. AlGaN₂, BN, most compounds and interface energies are unchecked. That comparison came before the search was made to favour stoichiometric faces, and a rerun of most of its cases was still worse than predicting none. The calculated gaps of GaN and AlN are 3.15 and 5.61 eV, against a measured 3.43 (Liu et al., MRS Proceedings) and 6.02 (Physical Review B 82, 075208, 2010). So these values are this method's, and aren't known to be a real contact's.", "properties": {}}, "notes": ["this face is nonpolar, but the ordered crystal's two sides differ, so the barrier is one side's, and is rough, as the potential's slope in the semiconductor's middle is followed in a straight line to the face", "every interface is clean and at 0 K; the search lets the outer 3 to 4 Å of each crystal mix, which for a reactive metal can take up most or all of the contact, as that may be only 11 Å thick", "the search is short and can miss the lowest arrangement, and the barriers have no image lowering or band bending", "the k-mesh is shifted to leave out the zone's centre, so states at a band's very edge aren't sampled; a negative barrier means that the Fermi level lies in the band, and its size is rough", "VASP supplied the band edges' small steps from the k-mesh to the true extrema, and the spin–orbit shift", "the two mixed elements' chemical potentials differ as the energies of formation of AlN and GaN do, or as nearly as the contact allows", "in choosing the cells, any more or less N than a stoichiometric face has was priced at whichever end of the semiconductor's range of chemical potentials favours it least", "AlGaN₂ is an ordered crystal, which stands for the alloy with equal parts"], "caution": "Some of these results are doubtful; see the notes after them.", "electron_barrier_eV": 1.7, "hole_barrier_eV": 2.48, "hse06_band_gap_eV": 4.18, "interface_energy_J_per_m2": 1.59, "interface_energy_with_no_reservoir_J_per_m2": 1.81, "values_are": "means over the cells", "cells_without_a_result": 0, "barrier_standard_error_eV": 0.26, "barrier_standard_error_is": "from these cells' scatter", "chemical_potentials_against_the_elements_eV": {"Al": -2.6, "Ga": -0.65, "N": -0.65, "Ta": -0.48, "Ni": -0.24}, "cells": [{"contact_face": "(101)", "contact_strains_percent": [3.0, -6.1], "area_angstrom2": 64.1, "formula": "Al36Ga39N76Ni40Ta24", "electron_barrier_eV": 1.34, "hole_barrier_eV": 2.84, "interface_energy_J_per_m2": 1.28, "rough_electron_barrier_at_the_opposite_face_eV": 1.31, "k_mesh": [4, 4, 1], "largest_force_eV_per_angstrom": 0.077, "relaxation_settled": true, "thickest_mixed_layer_angstrom": 0.1, "contact_atoms": 64, "contact_atoms_over_3.6_angstrom_from_the_semiconductors": 39, "structure_from_the_learned_potential": {"lattice_angstrom": [[6.291, 0.0, 0.0], [0.0, 10.195, 0.0], [2.384, 0.85, 39.36]], "species": ["Ta", "Ta", "Ta", "Ta", "Ta", "Ni", "Ni", "Ni", "Ni", "Ni", "Ni", "Ni", "Ni", "Ni", "Ni", "Ta", "Ta", "Ta", "Ta", "Ga", "Ga", "Ga", "N", "Ga", "N", "N", "N", "N", "N", "N", "Al", "Al", "N", "Al", "Al", "Ga", "Ga", "N", "N", "Ga", "Ga", "N", "N", "N", "N", "N", "N", "Al", "Al", "Al", "Al", "N", "N", "N", "N", "Ga", "Ga", "Ga", "Ga", "Al", "N", "Al", "N", "Al", "N", "Al", "N", "Ga", "N", "Ga", "N", "Ga", "N", "Ga", "N", "Al", "N", "Al", "N", "Al", "N", "Al", "N", "Ga", "N", "Ga", "N", "Ga", "N", "Ga", "N", "Al", "N", "Al", "N", "Al", "N", "Al", "N", "Ga", "N", "Ga", "N", "Ga", "N", "Ga", "N", "Al", "N", "Al", "N", "Al", "N", "Al", "N", "Ga", "N", "Ga", "N", "Ga", "N", "Ga", "N", "Al", "N", "Al", "N", "Al", "N", "Al", "N", "Ga", "N", "Ga", "N", "Ga", "N", "Ga", "N", "Al", "Al", "Al", "Al", "N", "N", "N", "N", "N", "N", "Ga", "N", "N", "Ga", "Ga", "Ga", "N", "Al", "Al", "Al", "Al", "N", "N", "N", "N", "N", "N", "Ga", "N", "Ga", "Ta", "Ga", "Ta", "Ta", "Ta", "Ni", "Ta", "Ni", "Ni", "Ni", "Ni", "Ni", "Ni", "Ni", "Ni", "Ni", "Ta", "Ta", "Ta", "Ta", "Ta", "Ni", "Ni", "Ni", "Ni", "Ni", "Ni", "Ni", "Ni", "Ni", "Ni", "Ta", "Ta", "Ta", "Ta", "Ta", "Ni", "Ni", "Ni", "Ni", "Ni", "Ni", "Ni", "Ni", "Ni", "Ni"], "cartesian_positions_angstrom": [[4.546, 7.963, -17.584], [1.71, 9.928, -17.363], [5.574, 1.998, -17.204], [0.923, 6.339, -17.448], [3.116, 4.031, -17.087], [4.999, 5.686, -16.547], [3.193, 1.516, -16.327], [5.793, 9.768, -16.385], [0.52, 4.096, -16.491], [2.946, 6.761, -16.019], [3.36, 9.229, -15.719], [5.074, 7.723, -15.082], [1.255, 8.232, -15.107], [4.651, 3.123, -15.046], [1.867, 3.01, -14.965], [4.777, 0.605, -14.361], [1.642, 0.53, -14.357], [1.448, 5.521, -14.411], [4.571, 5.428, -14.169], [3.15, 7.915, -13.487], [0.087, 2.83, -13.343], [0.02, 7.779, -13.172], [0.051, 0.618, -13.112], [3.223, 2.731, -13.156], [3.188, 0.604, -13.075], [2.949, 5.672, -13.071], [-0.049, 5.591, -13.062], [3.143, 8.298, -11.478], [0.016, 3.19, -11.392], [6.291, 8.318, -11.359], [0.015, 10.212, -11.305], [3.159, 10.176, -11.296], [3.156, 3.224, -11.32], [3.1, 5.108, -11.258], [-0.013, 5.067, -11.254], [4.693, 7.64, -10.481], [1.592, 7.643, -10.474], [4.73, 0.57, -10.431], [1.588, 0.568, -10.428], [4.742, 2.53, -10.445], [1.572, 2.525, -10.444], [4.695, 5.678, -10.426], [1.544, 5.683, -10.399], [4.709, 8.301, -8.666], [1.58, 8.303, -8.66], [4.726, 3.207, -8.643], [1.572, 3.206, -8.64], [4.723, 10.194, -8.602], [1.579, 10.195, -8.6], [4.71, 5.102, -8.592], [1.563, 5.1, -8.581], [3.151, 0.58, -7.718], [0.004, 0.577, -7.718], [3.14, 5.677, -7.709], [6.281, 5.681, -7.71], [6.289, 7.644, -7.731], [3.145, 7.641, -7.719], [3.149, 2.544, -7.717], [0.002, 2.542, -7.71], [3.147, 0.008, -5.89], [3.145, 8.31, -5.914], [3.146, 5.105, -5.885], [3.146, 3.211, -5.912], [0.001, 0.006, -5.89], [-0.001, 8.308, -5.92], [-0.001, 5.107, -5.886], [0.0, 3.213, -5.908], [1.573, 7.647, -4.994], [1.573, 5.681, -4.994], [1.573, 2.55, -4.994], [1.573, 0.584, -4.994], [4.718, 7.647, -4.994], [4.718, 5.681, -4.994], [4.718, 2.55, -4.994], [4.718, 0.584, -4.994], [4.718, 0.012, -3.178], [4.718, 8.314, -3.178], [4.718, 5.109, -3.178], [4.718, 3.217, -3.178], [1.573, 0.012, -3.178], [1.573, 8.314, -3.178], [1.573, 5.109, -3.178], [1.573, 3.217, -3.178], [3.145, 7.647, -2.27], [3.145, 5.681, -2.27], [3.145, 2.55, -2.27], [3.145, 0.584, -2.27], [0.0, 7.647, -2.27], [0.0, 5.681, -2.27], [0.0, 2.55, -2.27], [0.0, 0.584, -2.27], [0.0, 0.012, -0.454], [0.0, 8.314, -0.454], [0.0, 5.109, -0.454], [0.0, 3.217, -0.454], [3.145, 0.012, -0.454], [3.145, 8.314, -0.454], [3.145, 5.109, -0.454], [3.145, 3.217, -0.454], [4.718, 7.647, 0.454], [4.718, 5.681, 0.454], [4.718, 2.55, 0.454], [4.718, 0.584, 0.454], [1.573, 7.647, 0.454], [1.573, 5.681, 0.454], [1.573, 2.55, 0.454], [1.573, 0.584, 0.454], [1.573, 0.012, 2.27], [1.573, 8.314, 2.27], [1.573, 5.109, 2.27], [1.573, 3.217, 2.27], [4.718, 0.012, 2.27], [4.718, 8.314, 2.27], [4.718, 5.109, 2.27], [4.718, 3.217, 2.27], [0.0, 7.647, 3.178], [0.0, 5.681, 3.178], [0.0, 2.55, 3.178], [0.0, 0.584, 3.178], [3.145, 7.647, 3.178], [3.145, 5.681, 3.178], [3.145, 2.55, 3.178], [3.145, 0.584, 3.178], [3.145, 0.012, 4.994], [3.145, 8.314, 4.994], [3.145, 5.109, 4.994], [3.145, 3.217, 4.994], [0.0, 0.012, 4.994], [0.0, 8.314, 4.994], [0.0, 5.109, 4.994], [0.0, 3.217, 4.994], [1.572, 7.651, 5.897], [1.57, 5.691, 5.903], [1.574, 2.548, 5.879], [1.576, 0.583, 5.901], [4.72, 7.652, 5.9], [4.716, 5.689, 5.915], [4.716, 2.55, 5.887], [4.719, 0.582, 5.912], [1.59, 10.2, 7.689], [1.561, 5.107, 7.689], [4.729, 10.207, 7.708], [4.709, 5.106, 7.707], [1.569, 3.218, 7.698], [4.702, 3.214, 7.718], [1.577, 8.31, 7.759], [4.727, 8.313, 7.768], [0.03, 0.569, 8.601], [3.121, 5.691, 8.616], [6.291, 2.545, 8.578], [3.148, 0.572, 8.62], [6.29, 5.705, 8.625], [3.124, 2.546, 8.609], [3.153, 7.639, 8.636], [0.006, 7.648, 8.653], [6.288, 3.257, 10.357], [0.067, 10.237, 10.389], [3.091, 5.114, 10.387], [6.263, 5.124, 10.399], [3.185, 10.226, 10.414], [3.076, 3.243, 10.428], [3.152, 8.293, 10.536], [0.058, 8.308, 10.6], [4.779, 0.667, 11.15], [4.669, 5.693, 11.245], [1.622, 0.606, 11.331], [4.705, 2.707, 11.341], [1.533, 5.742, 11.407], [1.508, 2.686, 11.48], [1.632, 7.718, 11.67], [4.755, 7.715, 11.768], [4.922, 0.686, 13.142], [4.512, 5.083, 13.158], [1.726, 0.546, 13.372], [6.182, 2.923, 13.415], [1.478, 4.929, 13.488], [3.642, 8.835, 13.626], [3.706, 2.772, 13.796], [5.492, 7.104, 14.182], [1.397, 8.232, 14.061], [5.899, 9.535, 14.855], [3.096, 6.558, 14.524], [1.631, 2.481, 15.091], [5.811, 4.607, 15.147], [3.679, 0.583, 15.297], [5.518, 2.264, 15.937], [3.174, 4.311, 15.916], [0.873, 6.556, 15.994], [4.046, 8.408, 16.114], [1.483, 10.322, 16.274], [4.75, 6.125, 16.721], [0.953, 4.068, 16.98], [5.423, 10.329, 17.189], [1.997, 8.117, 17.436], [3.083, 2.065, 17.175], [5.957, 7.981, 17.856], [2.516, 5.747, 17.935], [0.667, 1.96, 18.098], [3.315, 9.991, 18.249], [4.75, 3.843, 17.905], [2.38, 3.599, 19.104], [4.752, 1.624, 19.184], [3.849, 7.518, 18.999], [6.278, 5.575, 18.836], [0.946, 9.839, 19.019], [4.042, 5.222, 20.123], [-0.035, 3.381, 20.228], [5.099, 9.38, 20.048], [1.446, 7.401, 19.729], [2.366, 1.407, 20.168], [5.616, 6.96, 20.87], [1.545, 5.22, 20.838], [0.13, 1.013, 21.164], [2.777, 9.25, 20.61], [3.955, 3.044, 21.28]]}, "structure_relaxed_in_r2scan": {"lattice_angstrom": [[6.291, 0.0, 0.0], [0.0, 10.195, 0.0], [2.444, 0.897, 39.306]], "species": ["Ta", "Ta", "Ta", "Ta", "Ta", "Ni", "Ni", "Ni", "Ni", "Ni", "Ni", "Ni", "Ni", "Ni", "Ni", "Ta", "Ta", "Ta", "Ta", "Ga", "Ga", "Ga", "N", "Ga", "N", "N", "N", "N", "N", "N", "Al", "Al", "N", "Al", "Al", "Ga", "Ga", "N", "N", "Ga", "Ga", "N", "N", "N", "N", "N", "N", "Al", "Al", "Al", "Al", "N", "N", "N", "N", "Ga", "Ga", "Ga", "Ga", "Al", "N", "Al", "N", "Al", "N", "Al", "N", "Ga", "N", "Ga", "N", "Ga", "N", "Ga", "N", "Al", "N", "Al", "N", "Al", "N", "Al", "N", "Ga", "N", "Ga", "N", "Ga", "N", "Ga", "N", "Al", "N", "Al", "N", "Al", "N", "Al", "N", "Ga", "N", "Ga", "N", "Ga", "N", "Ga", "N", "Al", "N", "Al", "N", "Al", "N", "Al", "N", "Ga", "N", "Ga", "N", "Ga", "N", "Ga", "N", "Al", "N", "Al", "N", "Al", "N", "Al", "N", "Ga", "N", "Ga", "N", "Ga", "N", "Ga", "N", "Al", "Al", "Al", "Al", "N", "N", "N", "N", "N", "N", "Ga", "N", "N", "Ga", "Ga", "Ga", "N", "Al", "Al", "Al", "Al", "N", "N", "N", "N", "N", "N", "Ga", "N", "Ga", "Ta", "Ga", "Ta", "Ta", "Ta", "Ni", "Ta", "Ni", "Ni", "Ni", "Ni", "Ni", "Ni", "Ni", "Ni", "Ni", "Ta", "Ta", "Ta", "Ta", "Ta", "Ni", "Ni", "Ni", "Ni", "Ni", "Ni", "Ni", "Ni", "Ni", "Ni", "Ta", "Ta", "Ta", "Ta", "Ta", "Ni", "Ni", "Ni", "Ni", "Ni", "Ni", "Ni", "Ni", "Ni", "Ni"], "cartesian_positions_angstrom": [[4.478, 7.972, -17.54], [1.685, 9.92, -17.328], [5.55, 1.987, -17.165], [0.857, 6.329, -17.337], [3.062, 4.026, -17.078], [4.914, 5.667, -16.544], [3.147, 1.52, -16.315], [5.764, 9.772, -16.369], [0.465, 4.063, -16.449], [2.89, 6.77, -15.998], [3.314, 9.232, -15.668], [5.046, 7.745, -15.053], [1.194, 8.246, -15.108], [4.619, 3.141, -15.052], [1.905, 3.049, -14.934], [4.762, 0.616, -14.351], [1.635, 0.578, -14.348], [1.521, 5.466, -14.35], [4.63, 5.498, -14.157], [3.098, 7.923, -13.517], [0.074, 2.861, -13.386], [0.035, 7.81, -13.189], [0.037, 0.641, -13.112], [3.254, 2.782, -13.165], [3.174, 0.644, -13.063], [3.004, 5.679, -13.039], [-0.007, 5.609, -13.041], [3.14, 8.31, -11.475], [0.019, 3.201, -11.389], [6.295, 8.332, -11.353], [0.015, 10.225, -11.324], [3.158, 10.186, -11.31], [3.167, 3.237, -11.307], [3.119, 5.117, -11.25], [-0.0, 5.072, -11.255], [4.695, 7.654, -10.506], [1.596, 7.656, -10.491], [4.731, 0.583, -10.422], [1.588, 0.583, -10.421], [4.751, 2.54, -10.46], [1.576, 2.538, -10.467], [4.71, 5.694, -10.407], [1.557, 5.697, -10.383], [4.711, 8.305, -8.66], [1.582, 8.308, -8.651], [4.731, 3.212, -8.631], [1.575, 3.209, -8.633], [4.724, 10.199, -8.618], [1.579, 10.202, -8.616], [4.717, 5.109, -8.601], [1.569, 5.106, -8.59], [3.152, 0.584, -7.711], [0.005, 0.581, -7.71], [3.145, 5.682, -7.7], [6.287, 5.685, -7.7], [6.291, 7.648, -7.743], [3.148, 7.646, -7.729], [3.152, 2.547, -7.728], [0.006, 2.544, -7.719], [3.146, 0.009, -5.901], [3.146, 8.308, -5.906], [3.146, 5.105, -5.895], [3.146, 3.21, -5.904], [0.001, 0.006, -5.901], [-0.0, 8.306, -5.913], [-0.001, 5.107, -5.895], [0.001, 3.212, -5.9], [1.573, 7.647, -4.994], [1.573, 5.681, -4.994], [1.573, 2.55, -4.994], [1.573, 0.584, -4.994], [4.718, 7.647, -4.994], [4.718, 5.681, -4.994], [4.718, 2.55, -4.994], [4.718, 0.584, -4.994], [4.718, 0.012, -3.178], [4.718, 8.314, -3.178], [4.718, 5.109, -3.178], [4.718, 3.217, -3.178], [1.573, 0.012, -3.178], [1.573, 8.314, -3.178], [1.573, 5.109, -3.178], [1.573, 3.217, -3.178], [3.145, 7.647, -2.27], [3.145, 5.681, -2.27], [3.145, 2.55, -2.27], [3.145, 0.584, -2.27], [0.0, 7.647, -2.27], [0.0, 5.681, -2.27], [0.0, 2.55, -2.27], [0.0, 0.584, -2.27], [0.0, 0.012, -0.454], [0.0, 8.314, -0.454], [0.0, 5.109, -0.454], [0.0, 3.217, -0.454], [3.145, 0.012, -0.454], [3.145, 8.314, -0.454], [3.145, 5.109, -0.454], [3.145, 3.217, -0.454], [4.718, 7.647, 0.454], [4.718, 5.681, 0.454], [4.718, 2.55, 0.454], [4.718, 0.584, 0.454], [1.573, 7.647, 0.454], [1.573, 5.681, 0.454], [1.573, 2.55, 0.454], [1.573, 0.584, 0.454], [1.573, 0.012, 2.27], [1.573, 8.314, 2.27], [1.573, 5.109, 2.27], [1.573, 3.217, 2.27], [4.718, 0.012, 2.27], [4.718, 8.314, 2.27], [4.718, 5.109, 2.27], [4.718, 3.217, 2.27], [0.0, 7.647, 3.178], [0.0, 5.681, 3.178], [0.0, 2.55, 3.178], [0.0, 0.584, 3.178], [3.145, 7.647, 3.178], [3.145, 5.681, 3.178], [3.145, 2.55, 3.178], [3.145, 0.584, 3.178], [3.145, 0.012, 4.994], [3.145, 8.314, 4.994], [3.145, 5.109, 4.994], [3.145, 3.217, 4.994], [0.0, 0.012, 4.994], [0.0, 8.314, 4.994], [0.0, 5.109, 4.994], [0.0, 3.217, 4.994], [1.571, 7.65, 5.916], [1.57, 5.692, 5.89], [1.574, 2.547, 5.891], [1.576, 0.583, 5.891], [4.72, 7.652, 5.919], [4.717, 5.69, 5.901], [4.715, 2.549, 5.901], [4.719, 0.583, 5.901], [1.588, 10.201, 7.704], [1.56, 5.109, 7.698], [4.725, 10.209, 7.721], [4.709, 5.107, 7.714], [1.569, 3.217, 7.685], [4.701, 3.212, 7.705], [1.571, 8.308, 7.749], [4.723, 8.312, 7.758], [0.026, 0.573, 8.594], [3.124, 5.696, 8.6], [6.292, 2.545, 8.595], [3.147, 0.575, 8.614], [6.288, 5.71, 8.61], [3.122, 2.545, 8.629], [3.148, 7.643, 8.66], [-0.001, 7.654, 8.686], [6.288, 3.254, 10.342], [0.058, 10.251, 10.412], [3.098, 5.109, 10.392], [6.26, 5.114, 10.405], [3.187, 10.23, 10.444], [3.08, 3.24, 10.411], [3.153, 8.303, 10.512], [0.03, 8.324, 10.579], [4.779, 0.679, 11.162], [4.671, 5.692, 11.237], [1.615, 0.621, 11.325], [4.706, 2.719, 11.365], [1.537, 5.741, 11.366], [1.509, 2.746, 11.536], [1.619, 7.729, 11.657], [4.739, 7.718, 11.775], [4.878, 0.692, 13.167], [4.556, 5.052, 13.156], [1.765, 0.576, 13.355], [6.152, 2.902, 13.422], [1.482, 5.019, 13.421], [3.666, 8.826, 13.624], [3.635, 2.752, 13.774], [5.527, 7.096, 14.132], [1.452, 8.198, 13.99], [5.942, 9.486, 14.812], [3.178, 6.512, 14.58], [1.555, 2.521, 15.111], [5.866, 4.636, 15.139], [3.74, 0.531, 15.361], [5.486, 2.29, 15.936], [3.159, 4.341, 15.887], [0.897, 6.639, 15.97], [4.072, 8.376, 16.111], [1.495, 10.307, 16.234], [4.806, 6.114, 16.709], [0.912, 4.133, 17.01], [5.46, 10.308, 17.174], [2.006, 8.141, 17.47], [3.066, 2.113, 17.11], [5.955, 7.984, 17.897], [2.542, 5.792, 17.893], [0.707, 1.959, 18.043], [3.316, 10.054, 18.21], [4.719, 3.879, 17.917], [2.38, 3.633, 19.069], [4.775, 1.671, 19.139], [3.837, 7.569, 19.02], [6.281, 5.59, 18.864], [0.97, 9.87, 19.014], [3.997, 5.292, 20.131], [-0.007, 3.384, 20.244], [5.098, 9.448, 20.019], [1.469, 7.403, 19.755], [2.405, 1.439, 20.128], [5.588, 7.038, 20.835], [1.561, 5.217, 20.816], [0.17, 1.052, 21.144], [2.772, 9.292, 20.637], [3.976, 3.08, 21.251]]}}, {"contact_face": "(101)", "contact_strains_percent": [2.4, -5.5], "area_angstrom2": 64.1, "formula": "Al36Ga41N76Ni41Ta22", "electron_barrier_eV": 1.57, "hole_barrier_eV": 2.61, "interface_energy_J_per_m2": 1.57, "rough_electron_barrier_at_the_opposite_face_eV": 1.49, "k_mesh": [4, 4, 1], "largest_force_eV_per_angstrom": 0.082, "relaxation_settled": true, "thickest_mixed_layer_angstrom": 2.1, "contact_atoms": 63, "contact_atoms_over_3.6_angstrom_from_the_semiconductors": 30, "structure_from_the_learned_potential": {"lattice_angstrom": [[3.145, 5.098, 0.0], [-9.436, 5.098, 0.0], [0.472, -3.195, 39.569]], "species": ["Ta", "Ta", "Ta", "Ta", "Ta", "Ni", "Ni", "Ni", "Ni", "Ni", "Ni", "Ni", "Ga", "Ni", "Ni", "Ni", "Ta", "Ta", "Ta", "Ni", "Ta", "Ga", "Ga", "Ga", "N", "N", "N", "N", "N", "N", "Al", "N", "N", "Al", "Al", "Al", "Ga", "Ga", "N", "N", "N", "Ga", "N", "Ga", "N", "N", "Al", "N", "Al", "Al", "N", "Al", "N", "N", "N", "N", "Ga", "Ga", "Ga", "Ga", "Al", "N", "Al", "N", "Al", "N", "Al", "N", "Ga", "N", "Ga", "N", "Ga", "N", "Ga", "N", "Al", "N", "Al", "N", "Al", "N", "Al", "N", "Ga", "N", "Ga", "N", "Ga", "N", "Ga", "N", "Al", "N", "Al", "N", "Al", "N", "Al", "N", "Ga", "N", "Ga", "N", "Ga", "N", "Ga", "N", "Al", "N", "Al", "N", "Al", "N", "Al", "N", "Ga", "N", "Ga", "N", "Ga", "N", "Ga", "N", "Al", "N", "Al", "N", "Al", "N", "Al", "N", "Ga", "N", "Ga", "N", "Ga", "N", "Ga", "N", "Al", "Al", "Al", "Al", "N", "N", "N", "N", "N", "N", "Ga", "Ga", "N", "N", "Ga", "Ga", "Al", "Al", "N", "Al", "N", "N", "Al", "N", "N", "N", "Ga", "N", "N", "Ga", "Ta", "Ga", "Ta", "Ta", "Ni", "Ga", "Ga", "Ni", "Ni", "Ni", "Ni", "Ni", "Ni", "Ni", "Ni", "Ni", "Ta", "Ta", "Ta", "Ta", "Ta", "Ni", "Ni", "Ni", "Ni", "Ni", "Ni", "Ni", "Ni", "Ni", "Ni", "Ta", "Ta", "Ta", "Ta", "Ta", "Ni", "Ni", "Ni", "Ni", "Ni", "Ni", "Ni", "Ni", "Ni", "Ni"], "cartesian_positions_angstrom": [[-1.574, 2.485, -17.517], [-5.94, 3.414, -17.462], [-1.994, 5.457, -17.456], [2.161, 4.478, -17.407], [-6.554, 6.574, -17.313], [-8.052, 4.818, -16.705], [-4.151, 6.259, -16.502], [-3.59, 3.887, -16.272], [0.34, 1.821, -16.156], [-0.198, 6.634, -16.104], [0.014, 4.247, -16.143], [-5.831, 4.717, -15.431], [-4.912, 8.112, -15.323], [-2.304, 7.432, -15.183], [-7.497, 8.263, -15.039], [-1.606, 2.928, -15.01], [1.563, 5.614, -14.4], [-1.638, 5.299, -14.303], [-7.777, 5.78, -14.279], [-4.408, 6.072, -14.039], [-3.477, 2.942, -13.51], [0.09, 2.829, -13.371], [-3.213, 7.99, -13.18], [-6.202, 7.779, -13.142], [-0.033, 5.849, -13.13], [0.018, 0.649, -13.121], [-3.16, 4.946, -13.103], [-6.221, 5.739, -13.073], [0.005, 3.26, -11.442], [-3.198, 3.06, -11.39], [-0.003, 5.154, -11.333], [-3.152, 8.355, -11.32], [-6.258, 8.345, -11.333], [-6.268, 10.233, -11.31], [-6.265, 5.148, -11.28], [-3.165, 4.958, -11.244], [-1.556, 2.528, -10.501], [-7.875, 7.68, -10.468], [1.584, 5.678, -10.448], [-1.604, 5.628, -10.434], [-7.853, 5.719, -10.428], [-1.61, 7.576, -10.422], [-4.691, 5.676, -10.406], [-4.708, 7.638, -10.41], [-1.572, 3.19, -8.676], [1.569, 3.218, -8.652], [1.576, 5.109, -8.612], [-4.725, 3.194, -8.64], [-7.861, 5.117, -8.602], [-1.573, 5.079, -8.598], [-4.715, 8.318, -8.623], [-4.718, 5.091, -8.584], [-0.002, 5.672, -7.724], [-0.001, 0.584, -7.718], [-6.289, 5.683, -7.712], [-3.142, 5.668, -7.711], [-0.001, 2.548, -7.724], [-3.141, 2.537, -7.724], [-6.296, 7.65, -7.715], [-3.148, 7.636, -7.7], [-3.144, 5.101, -5.886], [-3.144, 3.207, -5.919], [0.001, 5.106, -5.892], [-0.002, 3.212, -5.918], [-6.291, 5.108, -5.888], [-3.145, 8.312, -5.906], [0.0, 0.01, -5.892], [-6.293, 8.312, -5.911], [-4.718, 2.55, -4.994], [-1.573, 5.681, -4.994], [-1.573, 2.55, -4.994], [1.573, 5.681, -4.994], [-4.718, 7.647, -4.994], [-4.718, 5.681, -4.994], [1.573, 2.55, -4.994], [-7.864, 5.681, -4.994], [-1.573, 5.109, -3.178], [-1.573, 3.217, -3.178], [1.573, 5.109, -3.178], [1.573, 3.217, -3.178], [-4.718, 5.109, -3.178], [-4.718, 3.217, -3.178], [-7.864, 5.109, -3.178], [-4.718, 8.314, -3.178], [-3.145, 2.55, -2.27], [0.0, 5.681, -2.27], [0.0, 2.55, -2.27], [0.0, 0.584, -2.27], [-3.145, 7.647, -2.27], [-3.145, 5.681, -2.27], [-6.291, 7.647, -2.27], [-6.291, 5.681, -2.27], [0.0, 5.109, -0.454], [0.0, 3.217, -0.454], [0.0, 0.012, -0.454], [-6.291, 8.314, -0.454], [-3.145, 5.109, -0.454], [-3.145, 3.217, -0.454], [-6.291, 5.109, -0.454], [-3.145, 8.314, -0.454], [-1.573, 2.55, 0.454], [1.573, 5.681, 0.454], [1.573, 2.55, 0.454], [-7.864, 5.681, 0.454], [-4.718, 2.55, 0.454], [-1.573, 5.681, 0.454], [-4.718, 7.647, 0.454], [-4.718, 5.681, 0.454], [1.573, 5.109, 2.27], [1.573, 3.217, 2.27], [-7.864, 5.109, 2.27], [-4.718, 8.314, 2.27], [-1.573, 5.109, 2.27], [-1.573, 3.217, 2.27], [-4.718, 5.109, 2.27], [-4.718, 3.217, 2.27], [0.0, 2.55, 3.178], [0.0, 0.584, 3.178], [-6.291, 7.647, 3.178], [-6.291, 5.681, 3.178], [-3.145, 2.55, 3.178], [0.0, 5.681, 3.178], [-3.145, 7.647, 3.178], [-3.145, 5.681, 3.178], [0.0, 0.012, 4.994], [-6.291, 8.314, 4.994], [-6.291, 5.109, 4.994], [-3.145, 8.314, 4.994], [0.0, 5.109, 4.994], [0.0, 3.217, 4.994], [-3.145, 5.109, 4.994], [-3.145, 3.217, 4.994], [1.575, 2.549, 5.893], [-7.866, 5.682, 5.911], [-4.716, 7.652, 5.896], [-4.716, 5.687, 5.904], [-1.573, 2.553, 5.888], [1.574, 5.685, 5.906], [-4.722, 2.553, 5.893], [-1.576, 5.688, 5.91], [-4.71, 5.11, 7.696], [1.58, 5.099, 7.7], [-1.579, 5.12, 7.71], [-7.864, 5.109, 7.711], [-1.58, 3.226, 7.721], [1.577, 3.204, 7.729], [-4.707, 8.314, 7.736], [-4.733, 3.218, 7.735], [0.01, 5.697, 8.598], [-6.276, 5.674, 8.601], [-3.152, 2.556, 8.59], [-0.01, 2.536, 8.594], [-3.157, 5.691, 8.64], [-0.007, 0.574, 8.642], [-6.272, 7.643, 8.626], [-3.153, 7.64, 8.64], [0.001, 5.151, 10.386], [-6.234, 5.11, 10.373], [-0.01, 3.254, 10.417], [-6.291, 10.157, 10.441], [-3.171, 3.286, 10.436], [-6.275, 8.274, 10.458], [-3.164, 5.22, 10.477], [-3.126, 8.294, 10.557], [-1.541, 5.907, 11.168], [-7.824, 5.636, 11.236], [-7.878, 7.628, 11.287], [1.559, 5.732, 11.326], [-4.747, 5.644, 11.42], [-1.522, 2.668, 11.402], [-4.676, 2.675, 11.571], [-4.862, 7.595, 11.724], [-7.321, 5.006, 13.131], [1.108, 5.842, 13.332], [-4.817, 4.863, 13.383], [-2.626, 3.603, 13.505], [1.642, 2.865, 13.643], [-5.449, 8.301, 14.1], [-1.088, 7.138, 14.288], [-0.373, 4.084, 14.279], [0.232, 0.957, 14.326], [-6.194, 3.623, 15.07], [-6.72, 6.292, 15.084], [-2.409, 5.335, 15.094], [1.962, 4.444, 15.374], [-1.77, 2.257, 15.354], [-4.385, 6.704, 15.881], [-3.886, 3.724, 16.091], [-8.216, 4.634, 16.216], [-0.102, 5.646, 16.208], [0.583, 2.549, 16.219], [-1.513, 3.932, 17.181], [-2.088, 6.991, 16.957], [-6.408, 7.811, 17.066], [-5.915, 5.073, 17.181], [-0.889, 0.885, 17.299], [0.93, 4.101, 18.064], [-2.947, 2.215, 18.112], [-4.082, 8.14, 18.023], [-3.57, 5.362, 18.128], [-7.97, 6.302, 18.269], [-4.952, 3.46, 19.088], [-5.576, 6.532, 19.201], [-0.576, 2.507, 19.173], [-6.17, 9.507, 19.063], [-1.222, 5.533, 19.078], [-2.625, 3.787, 20.119], [-3.266, 6.901, 20.262], [-7.683, 7.909, 20.178], [-6.946, 4.667, 20.084], [1.224, 5.731, 19.957], [-0.304, 4.221, 21.105], [-0.788, 6.992, 20.997], [-5.333, 8.202, 21.102], [-4.657, 4.994, 21.116], [0.449, 0.903, 20.925]]}, "structure_relaxed_in_r2scan": {"lattice_angstrom": [[3.145, 5.098, 0.0], [-9.436, 5.098, 0.0], [0.532, -3.213, 39.543]], "species": ["Ta", "Ta", "Ta", "Ta", "Ta", "Ni", "Ni", "Ni", "Ni", "Ni", "Ni", "Ni", "Ga", "Ni", "Ni", "Ni", "Ta", "Ta", "Ta", "Ni", "Ta", "Ga", "Ga", "Ga", "N", "N", "N", "N", "N", "N", "Al", "N", "N", "Al", "Al", "Al", "Ga", "Ga", "N", "N", "N", "Ga", "N", "Ga", "N", "N", "Al", "N", "Al", "Al", "N", "Al", "N", "N", "N", "N", "Ga", "Ga", "Ga", "Ga", "Al", "N", "Al", "N", "Al", "N", "Al", "N", "Ga", "N", "Ga", "N", "Ga", "N", "Ga", "N", "Al", "N", "Al", "N", "Al", "N", "Al", "N", "Ga", "N", "Ga", "N", "Ga", "N", "Ga", "N", "Al", "N", "Al", "N", "Al", "N", "Al", "N", "Ga", "N", "Ga", "N", "Ga", "N", "Ga", "N", "Al", "N", "Al", "N", "Al", "N", "Al", "N", "Ga", "N", "Ga", "N", "Ga", "N", "Ga", "N", "Al", "N", "Al", "N", "Al", "N", "Al", "N", "Ga", "N", "Ga", "N", "Ga", "N", "Ga", "N", "Al", "Al", "Al", "Al", "N", "N", "N", "N", "N", "N", "Ga", "Ga", "N", "N", "Ga", "Ga", "Al", "Al", "N", "Al", "N", "N", "Al", "N", "N", "N", "Ga", "N", "N", "Ga", "Ta", "Ga", "Ta", "Ta", "Ni", "Ga", "Ga", "Ni", "Ni", "Ni", "Ni", "Ni", "Ni", "Ni", "Ni", "Ni", "Ta", "Ta", "Ta", "Ta", "Ta", "Ni", "Ni", "Ni", "Ni", "Ni", "Ni", "Ni", "Ni", "Ni", "Ni", "Ta", "Ta", "Ta", "Ta", "Ta", "Ni", "Ni", "Ni", "Ni", "Ni", "Ni", "Ni", "Ni", "Ni", "Ni"], "cartesian_positions_angstrom": [[-1.586, 2.443, -17.479], [-5.989, 3.374, -17.437], [-2.01, 5.416, -17.393], [2.14, 4.472, -17.413], [-6.567, 6.554, -17.298], [-8.086, 4.792, -16.68], [-4.146, 6.306, -16.496], [-3.617, 3.864, -16.282], [0.345, 1.811, -16.145], [-0.224, 6.618, -16.102], [0.04, 4.231, -16.112], [-5.823, 4.742, -15.49], [-4.989, 8.098, -15.292], [-2.293, 7.433, -15.15], [-7.481, 8.228, -14.992], [-1.622, 2.95, -14.992], [1.585, 5.62, -14.452], [-1.612, 5.318, -14.258], [-7.753, 5.736, -14.255], [-4.453, 6.038, -14.039], [-3.481, 2.975, -13.541], [0.092, 2.835, -13.395], [-3.299, 8.081, -13.232], [-6.187, 7.803, -13.122], [-0.024, 5.872, -13.122], [0.023, 0.665, -13.115], [-3.169, 4.977, -13.107], [-6.212, 5.755, -13.026], [0.015, 3.273, -11.439], [-3.192, 3.09, -11.369], [0.007, 5.168, -11.344], [-3.15, 8.36, -11.317], [-6.259, 8.364, -11.3], [-6.268, 10.25, -11.321], [-6.265, 5.15, -11.264], [-3.163, 4.975, -11.254], [-1.554, 2.548, -10.523], [-7.877, 7.692, -10.476], [1.59, 5.695, -10.435], [-1.597, 5.643, -10.426], [-7.855, 5.731, -10.409], [-1.601, 7.591, -10.444], [-4.688, 5.692, -10.387], [-4.7, 7.652, -10.418], [-1.569, 3.198, -8.664], [1.57, 3.224, -8.636], [1.577, 5.118, -8.625], [-4.723, 3.2, -8.628], [-7.862, 5.123, -8.608], [-1.57, 5.088, -8.614], [-4.711, 8.322, -8.606], [-4.714, 5.097, -8.591], [0.0, 5.678, -7.718], [-0.0, 0.591, -7.709], [-6.288, 5.689, -7.704], [-3.138, 5.674, -7.701], [-0.001, 2.553, -7.731], [-3.138, 2.542, -7.736], [-6.295, 7.654, -7.722], [-3.143, 7.64, -7.707], [-3.143, 5.101, -5.894], [-3.144, 3.206, -5.909], [0.001, 5.107, -5.902], [-0.001, 3.212, -5.906], [-6.292, 5.109, -5.896], [-3.144, 8.311, -5.894], [-0.001, 0.011, -5.9], [-6.292, 8.311, -5.9], [-4.718, 2.55, -4.994], [-1.573, 5.681, -4.994], [-1.573, 2.55, -4.994], [1.573, 5.681, -4.994], [-4.718, 7.647, -4.994], [-4.718, 5.681, -4.994], [1.573, 2.55, -4.994], [-7.864, 5.681, -4.994], [-1.573, 5.109, -3.178], [-1.573, 3.217, -3.178], [1.573, 5.109, -3.178], [1.573, 3.217, -3.178], [-4.718, 5.109, -3.178], [-4.718, 3.217, -3.178], [-7.864, 5.109, -3.178], [-4.718, 8.314, -3.178], [-3.145, 2.55, -2.27], [0.0, 5.681, -2.27], [0.0, 2.55, -2.27], [0.0, 0.584, -2.27], [-3.145, 7.647, -2.27], [-3.145, 5.681, -2.27], [-6.291, 7.647, -2.27], [-6.291, 5.681, -2.27], [0.0, 5.109, -0.454], [0.0, 3.217, -0.454], [0.0, 0.012, -0.454], [-6.291, 8.314, -0.454], [-3.145, 5.109, -0.454], [-3.145, 3.217, -0.454], [-6.291, 5.109, -0.454], [-3.145, 8.314, -0.454], [-1.573, 2.55, 0.454], [1.573, 5.681, 0.454], [1.573, 2.55, 0.454], [-7.864, 5.681, 0.454], [-4.718, 2.55, 0.454], [-1.573, 5.681, 0.454], [-4.718, 7.647, 0.454], [-4.718, 5.681, 0.454], [1.573, 5.109, 2.27], [1.573, 3.217, 2.27], [-7.864, 5.109, 2.27], [-4.718, 8.314, 2.27], [-1.573, 5.109, 2.27], [-1.573, 3.217, 2.27], [-4.718, 5.109, 2.27], [-4.718, 3.217, 2.27], [0.0, 2.55, 3.178], [0.0, 0.584, 3.178], [-6.291, 7.647, 3.178], [-6.291, 5.681, 3.178], [-3.145, 2.55, 3.178], [0.0, 5.681, 3.178], [-3.145, 7.647, 3.178], [-3.145, 5.681, 3.178], [0.0, 0.012, 4.994], [-6.291, 8.314, 4.994], [-6.291, 5.109, 4.994], [-3.145, 8.314, 4.994], [0.0, 5.109, 4.994], [0.0, 3.217, 4.994], [-3.145, 5.109, 4.994], [-3.145, 3.217, 4.994], [1.574, 2.552, 5.907], [-7.866, 5.686, 5.896], [-4.717, 7.654, 5.909], [-4.716, 5.691, 5.887], [-1.573, 2.554, 5.9], [1.574, 5.689, 5.893], [-4.723, 2.553, 5.903], [-1.575, 5.691, 5.895], [-4.718, 5.12, 7.699], [1.577, 5.111, 7.71], [-1.58, 5.131, 7.717], [-7.873, 5.118, 7.716], [-1.582, 3.235, 7.71], [1.569, 3.215, 7.722], [-4.718, 8.322, 7.727], [-4.74, 3.226, 7.72], [0.007, 5.716, 8.586], [-6.285, 5.688, 8.58], [-3.157, 2.57, 8.597], [-0.015, 2.552, 8.621], [-3.162, 5.71, 8.613], [-0.008, 0.591, 8.627], [-6.285, 7.654, 8.648], [-3.162, 7.655, 8.653], [-0.008, 5.182, 10.406], [-6.254, 5.136, 10.375], [-0.027, 3.284, 10.412], [-6.293, 10.176, 10.46], [-3.177, 3.319, 10.4], [-6.3, 8.291, 10.453], [-3.165, 5.251, 10.476], [-3.146, 8.319, 10.519], [-1.553, 5.965, 11.144], [-7.827, 5.654, 11.236], [-7.902, 7.655, 11.333], [1.562, 5.78, 11.296], [-4.755, 5.662, 11.376], [-1.55, 2.703, 11.402], [-4.69, 2.735, 11.552], [-4.899, 7.6, 11.743], [-7.301, 5.0, 13.15], [1.195, 5.808, 13.336], [-4.791, 4.666, 13.378], [-2.529, 3.594, 13.512], [1.694, 2.864, 13.662], [-5.394, 8.254, 14.117], [-1.026, 7.074, 14.199], [-0.317, 4.097, 14.281], [0.27, 0.971, 14.352], [-6.187, 3.553, 15.064], [-6.709, 6.298, 15.103], [-2.406, 5.357, 15.093], [2.002, 4.424, 15.365], [-1.728, 2.21, 15.338], [-4.372, 6.68, 15.913], [-3.86, 3.679, 16.042], [-8.18, 4.61, 16.206], [-0.103, 5.637, 16.203], [0.611, 2.565, 16.258], [-1.487, 3.878, 17.167], [-2.096, 6.984, 16.976], [-6.408, 7.82, 17.073], [-5.854, 5.001, 17.145], [-0.84, 0.858, 17.254], [0.894, 4.16, 18.143], [-2.934, 2.181, 18.104], [-4.078, 8.152, 18.047], [-3.539, 5.288, 18.166], [-7.921, 6.24, 18.235], [-4.932, 3.41, 19.081], [-5.545, 6.49, 19.166], [-0.561, 2.452, 19.16], [-6.171, 9.495, 19.075], [-1.22, 5.491, 19.112], [-2.602, 3.689, 20.162], [-3.248, 6.858, 20.244], [-7.651, 7.855, 20.158], [-6.928, 4.666, 20.102], [1.215, 5.77, 20.064], [-0.254, 4.128, 21.076], [-0.827, 6.962, 21.048], [-5.295, 8.154, 21.065], [-4.619, 4.953, 21.079], [0.492, 0.868, 20.935]]}}, {"contact_face": "(101)", "contact_strains_percent": [2.4, -5.5], "area_angstrom2": 64.1, "formula": "Al36Ga40N76Ni45Ta25", "electron_barrier_eV": 2.2, "hole_barrier_eV": 1.99, "interface_energy_J_per_m2": 1.94, "rough_electron_barrier_at_the_opposite_face_eV": 1.44, "k_mesh": [4, 4, 1], "largest_force_eV_per_angstrom": 0.075, "relaxation_settled": true, "thickest_mixed_layer_angstrom": 0.0, "contact_atoms": 70, "contact_atoms_over_3.6_angstrom_from_the_semiconductors": 47, "structure_from_the_learned_potential": {"lattice_angstrom": [[3.145, 5.098, 0.0], [-9.436, 5.098, 0.0], [-1.622, 3.559, 40.596]], "species": ["Ta", "Ta", "Ta", "Ta", "Ta", "Ni", "Ni", "Ni", "Ni", "Ni", "Ta", "Ni", "Ni", "Ni", "Ni", "Ni", "Ta", "Ta", "Ta", "Ta", "Ga", "Ga", "Ga", "N", "N", "N", "Ga", "N", "N", "N", "Al", "N", "Al", "N", "Al", "Al", "Ga", "Ga", "N", "N", "N", "Ga", "Ga", "N", "N", "N", "Al", "Al", "N", "Al", "N", "Al", "N", "N", "N", "N", "Ga", "Ga", "Ga", "Ga", "Al", "N", "Al", "N", "Al", "N", "Al", "N", "Ga", "N", "Ga", "N", "Ga", "N", "Ga", "N", "Al", "N", "Al", "N", "Al", "N", "Al", "N", "Ga", "N", "Ga", "N", "Ga", "N", "Ga", "N", "Al", "N", "Al", "N", "Al", "N", "Al", "N", "Ga", "N", "Ga", "N", "Ga", "N", "Ga", "N", "Al", "N", "Al", "N", "Al", "N", "Al", "N", "Ga", "N", "Ga", "N", "Ga", "N", "Ga", "N", "Al", "N", "Al", "N", "Al", "N", "Al", "N", "Ga", "N", "Ga", "N", "Ga", "N", "Ga", "N", "Al", "Al", "Al", "Al", "N", "N", "N", "N", "N", "N", "N", "Ga", "Ga", "Ga", "Ga", "N", "Al", "Al", "N", "Al", "N", "N", "N", "Al", "N", "N", "Ga", "Ga", "Ga", "Ga", "N", "N", "Ni", "Ni", "Ni", "Ni", "Ni", "Ta", "Ta", "Ta", "Ta", "Ta", "Ni", "Ni", "Ni", "Ni", "Ni", "Ni", "Ni", "Ni", "Ni", "Ni", "Ta", "Ta", "Ta", "Ta", "Ta", "Ni", "Ni", "Ni", "Ni", "Ni", "Ni", "Ni", "Ni", "Ni", "Ni", "Ta", "Ta", "Ta", "Ta", "Ta", "Ni", "Ni", "Ni", "Ni", "Ni", "Ni", "Ni", "Ni", "Ni", "Ni"], "cartesian_positions_angstrom": [[-2.743, 4.681, -17.784], [1.747, 3.491, -17.719], [-3.4, 7.742, -17.53], [-1.974, 1.495, -17.532], [-7.247, 5.558, -17.571], [-5.092, 4.452, -16.671], [-1.028, 6.291, -16.492], [0.238, 1.514, -16.308], [-5.736, 6.866, -16.171], [-5.883, 9.339, -16.264], [-0.487, 3.816, -16.137], [-3.386, 6.046, -15.858], [-2.911, 3.384, -15.64], [1.728, 3.031, -15.083], [-4.21, 8.406, -14.982], [-1.899, 7.819, -14.902], [1.555, 5.5, -14.612], [-7.909, 5.658, -14.331], [-4.819, 5.088, -14.182], [-1.586, 5.42, -14.128], [-0.035, 2.837, -13.409], [-6.103, 7.87, -13.39], [-3.173, 2.708, -13.272], [-0.078, 0.684, -13.173], [0.11, 5.783, -13.106], [-6.318, 5.737, -13.052], [-3.265, 7.609, -13.057], [-3.265, 5.57, -12.954], [0.004, 3.236, -11.472], [-6.26, 8.334, -11.461], [-6.296, 10.225, -11.361], [-3.156, 3.165, -11.365], [0.034, 5.124, -11.318], [-3.152, 8.296, -11.296], [-6.306, 5.097, -11.264], [-3.171, 5.035, -11.183], [-7.85, 7.66, -10.534], [-1.541, 2.54, -10.486], [-7.882, 5.696, -10.445], [1.594, 5.681, -10.441], [-1.561, 5.651, -10.418], [-4.758, 7.64, -10.421], [-1.572, 7.605, -10.412], [-4.745, 5.671, -10.373], [1.574, 3.206, -8.694], [-1.565, 3.199, -8.665], [1.583, 5.1, -8.618], [-7.875, 5.116, -8.609], [-4.73, 8.317, -8.63], [-1.56, 5.088, -8.589], [-4.715, 3.2, -8.621], [-4.731, 5.094, -8.564], [0.011, 5.671, -7.717], [-0.004, 0.584, -7.716], [-3.142, 5.672, -7.711], [-6.306, 5.681, -7.706], [0.01, 2.546, -7.736], [-6.305, 7.647, -7.721], [-3.132, 2.538, -7.717], [-3.153, 7.64, -7.71], [-3.143, 5.104, -5.887], [-3.142, 3.21, -5.912], [0.004, 5.103, -5.892], [0.002, 3.209, -5.922], [-6.295, 5.107, -5.886], [-3.147, 8.31, -5.908], [-0.0, 0.011, -5.893], [-6.295, 8.311, -5.913], [-4.718, 2.55, -4.994], [-1.573, 5.681, -4.994], [-1.573, 2.55, -4.994], [1.573, 5.681, -4.994], [-4.718, 7.647, -4.994], [-4.718, 5.681, -4.994], [1.573, 2.55, -4.994], [-7.864, 5.681, -4.994], [-1.573, 5.109, -3.178], [-1.573, 3.217, -3.178], [1.573, 5.109, -3.178], [1.573, 3.217, -3.178], [-4.718, 5.109, -3.178], [-4.718, 3.217, -3.178], [-7.864, 5.109, -3.178], [-4.718, 8.314, -3.178], [-3.145, 2.55, -2.27], [0.0, 5.681, -2.27], [0.0, 2.55, -2.27], [0.0, 0.584, -2.27], [-3.145, 7.647, -2.27], [-3.145, 5.681, -2.27], [-6.291, 7.647, -2.27], [-6.291, 5.681, -2.27], [0.0, 5.109, -0.454], [0.0, 3.217, -0.454], [0.0, 0.012, -0.454], [-6.291, 8.314, -0.454], [-3.145, 5.109, -0.454], [-3.145, 3.217, -0.454], [-6.291, 5.109, -0.454], [-3.145, 8.314, -0.454], [-1.573, 2.55, 0.454], [1.573, 5.681, 0.454], [1.573, 2.55, 0.454], [-7.864, 5.681, 0.454], [-4.718, 2.55, 0.454], [-1.573, 5.681, 0.454], [-4.718, 7.647, 0.454], [-4.718, 5.681, 0.454], [1.573, 5.109, 2.27], [1.573, 3.217, 2.27], [-7.864, 5.109, 2.27], [-4.718, 8.314, 2.27], [-1.573, 5.109, 2.27], [-1.573, 3.217, 2.27], [-4.718, 5.109, 2.27], [-4.718, 3.217, 2.27], [0.0, 2.55, 3.178], [0.0, 0.584, 3.178], [-6.291, 7.647, 3.178], [-6.291, 5.681, 3.178], [-3.145, 2.55, 3.178], [0.0, 5.681, 3.178], [-3.145, 7.647, 3.178], [-3.145, 5.681, 3.178], [0.0, 0.012, 4.994], [-6.291, 8.314, 4.994], [-6.291, 5.109, 4.994], [-3.145, 8.314, 4.994], [0.0, 5.109, 4.994], [0.0, 3.217, 4.994], [-3.145, 5.109, 4.994], [-3.145, 3.217, 4.994], [1.573, 2.55, 5.894], [-7.87, 5.682, 5.914], [-4.72, 7.652, 5.9], [-4.727, 5.688, 5.895], [-1.571, 2.553, 5.898], [1.581, 5.686, 5.906], [-4.717, 2.553, 5.898], [-1.567, 5.688, 5.895], [-4.736, 5.115, 7.698], [-1.556, 5.117, 7.7], [1.593, 5.108, 7.713], [-7.879, 5.109, 7.726], [1.573, 3.216, 7.713], [-1.563, 3.221, 7.722], [-4.716, 3.219, 7.726], [-4.729, 8.314, 7.73], [-3.155, 5.692, 8.548], [0.039, 5.692, 8.604], [-6.32, 5.69, 8.628], [-3.144, 7.644, 8.611], [-3.136, 2.551, 8.62], [0.006, 2.551, 8.621], [-6.304, 7.648, 8.623], [-0.001, 0.582, 8.695], [-3.146, 5.135, 10.344], [0.04, 5.136, 10.411], [0.034, 3.241, 10.429], [-6.314, 5.117, 10.432], [-3.16, 8.34, 10.438], [-3.111, 3.255, 10.447], [-6.317, 8.31, 10.461], [-6.297, 10.184, 10.511], [-1.565, 5.84, 11.013], [-4.713, 5.7, 11.175], [-4.706, 7.638, 11.368], [-4.71, 2.668, 11.371], [-1.549, 2.68, 11.424], [1.582, 2.612, 11.44], [1.564, 5.734, 11.492], [-7.856, 5.606, 11.502], [-1.599, 5.618, 12.805], [0.254, 1.171, 12.904], [-4.741, 5.06, 12.958], [-0.438, 3.612, 13.397], [-5.456, 7.89, 13.556], [0.956, 5.705, 13.557], [-7.233, 4.794, 13.603], [-2.862, 3.634, 14.026], [-3.334, 6.753, 14.141], [-7.763, 7.655, 14.325], [-6.473, 9.755, 14.763], [-5.241, 3.612, 14.901], [-0.685, 2.034, 15.117], [-5.634, 6.146, 15.159], [-1.327, 5.352, 15.108], [-4.436, 8.338, 15.834], [0.658, 4.162, 15.819], [-3.123, 2.072, 15.878], [-7.995, 5.856, 16.109], [-3.612, 4.973, 16.138], [-1.623, 3.69, 16.982], [-6.632, 7.87, 16.934], [-1.014, 0.608, 17.034], [-5.995, 4.711, 17.115], [-2.274, 6.877, 16.97], [-3.908, 3.365, 18.092], [0.418, 2.48, 17.805], [-0.251, 5.543, 17.89], [-5.144, 9.465, 18.126], [-4.631, 6.678, 17.905], [-3.111, 8.183, 19.154], [-1.868, 2.069, 19.005], [-2.589, 5.282, 18.885], [1.901, 4.067, 19.004], [-6.991, 6.369, 18.886], [-0.477, 3.876, 19.908], [-5.512, 7.955, 20.055], [0.17, 0.855, 19.937], [-4.88, 4.974, 19.965], [-1.087, 6.918, 19.999], [-2.862, 3.673, 20.896], [-7.808, 7.696, 21.073], [0.972, 5.535, 20.939], [-7.26, 4.792, 20.886], [-3.408, 6.586, 21.074], [-5.157, 3.364, 21.974], [-0.768, 2.224, 21.866], [-1.346, 5.293, 21.863], [-6.449, 9.579, 22.007], [-5.729, 6.283, 22.113]]}, "structure_relaxed_in_r2scan": {"lattice_angstrom": [[3.145, 5.098, 0.0], [-9.436, 5.098, 0.0], [-1.643, 3.53, 40.579]], "species": ["Ta", "Ta", "Ta", "Ta", "Ta", "Ni", "Ni", "Ni", "Ni", "Ni", "Ta", "Ni", "Ni", "Ni", "Ni", "Ni", "Ta", "Ta", "Ta", "Ta", "Ga", "Ga", "Ga", "N", "N", "N", "Ga", "N", "N", "N", "Al", "N", "Al", "N", "Al", "Al", "Ga", "Ga", "N", "N", "N", "Ga", "Ga", "N", "N", "N", "Al", "Al", "N", "Al", "N", "Al", "N", "N", "N", "N", "Ga", "Ga", "Ga", "Ga", "Al", "N", "Al", "N", "Al", "N", "Al", "N", "Ga", "N", "Ga", "N", "Ga", "N", "Ga", "N", "Al", "N", "Al", "N", "Al", "N", "Al", "N", "Ga", "N", "Ga", "N", "Ga", "N", "Ga", "N", "Al", "N", "Al", "N", "Al", "N", "Al", "N", "Ga", "N", "Ga", "N", "Ga", "N", "Ga", "N", "Al", "N", "Al", "N", "Al", "N", "Al", "N", "Ga", "N", "Ga", "N", "Ga", "N", "Ga", "N", "Al", "N", "Al", "N", "Al", "N", "Al", "N", "Ga", "N", "Ga", "N", "Ga", "N", "Ga", "N", "Al", "Al", "Al", "Al", "N", "N", "N", "N", "N", "N", "N", "Ga", "Ga", "Ga", "Ga", "N", "Al", "Al", "N", "Al", "N", "N", "N", "Al", "N", "N", "Ga", "Ga", "Ga", "Ga", "N", "N", "Ni", "Ni", "Ni", "Ni", "Ni", "Ta", "Ta", "Ta", "Ta", "Ta", "Ni", "Ni", "Ni", "Ni", "Ni", "Ni", "Ni", "Ni", "Ni", "Ni", "Ta", "Ta", "Ta", "Ta", "Ta", "Ni", "Ni", "Ni", "Ni", "Ni", "Ni", "Ni", "Ni", "Ni", "Ni", "Ta", "Ta", "Ta", "Ta", "Ta", "Ni", "Ni", "Ni", "Ni", "Ni", "Ni", "Ni", "Ni", "Ni", "Ni"], "cartesian_positions_angstrom": [[-2.717, 4.711, -17.756], [1.752, 3.584, -17.656], [-3.424, 7.81, -17.497], [-1.952, 1.56, -17.528], [-7.278, 5.624, -17.657], [-5.091, 4.524, -16.712], [-1.039, 6.35, -16.522], [0.316, 1.533, -16.276], [-5.74, 6.914, -16.353], [-5.785, 9.369, -16.342], [-0.495, 3.797, -16.07], [-3.387, 6.096, -15.871], [-2.943, 3.348, -15.657], [1.849, 3.052, -15.053], [-4.406, 8.282, -14.885], [-1.993, 7.94, -14.914], [1.539, 5.518, -14.662], [-7.936, 5.62, -14.3], [-4.787, 5.187, -14.204], [-1.568, 5.484, -14.174], [0.006, 2.88, -13.441], [-6.135, 7.809, -13.276], [-3.193, 2.756, -13.308], [-0.075, 0.664, -13.171], [0.105, 5.83, -13.124], [-6.33, 5.696, -13.044], [-3.278, 7.634, -13.052], [-3.248, 5.54, -12.958], [0.012, 3.251, -11.468], [-6.271, 8.331, -11.383], [-6.3, 10.223, -11.364], [-3.153, 3.171, -11.366], [0.029, 5.14, -11.347], [-3.15, 8.289, -11.265], [-6.308, 5.084, -11.264], [-3.167, 5.035, -11.195], [-7.868, 7.661, -10.524], [-1.537, 2.551, -10.514], [-7.886, 5.696, -10.432], [1.59, 5.693, -10.438], [-1.559, 5.658, -10.414], [-4.752, 7.634, -10.408], [-1.559, 7.609, -10.422], [-4.744, 5.671, -10.368], [1.569, 3.208, -8.672], [-1.565, 3.199, -8.664], [1.578, 5.105, -8.63], [-7.878, 5.115, -8.615], [-4.726, 8.315, -8.607], [-1.558, 5.091, -8.604], [-4.71, 3.199, -8.611], [-4.73, 5.093, -8.573], [0.01, 5.675, -7.712], [-0.006, 0.586, -7.712], [-3.14, 5.673, -7.707], [-6.306, 5.683, -7.702], [0.004, 2.547, -7.738], [-6.308, 7.648, -7.722], [-3.128, 2.539, -7.723], [-3.148, 7.638, -7.712], [-3.143, 5.102, -5.892], [-3.142, 3.208, -5.907], [0.003, 5.104, -5.898], [0.0, 3.208, -5.914], [-6.296, 5.106, -5.891], [-3.145, 8.308, -5.9], [-0.002, 0.011, -5.899], [-6.295, 8.31, -5.905], [-4.718, 2.55, -4.994], [-1.573, 5.681, -4.994], [-1.573, 2.55, -4.994], [1.573, 5.681, -4.994], [-4.718, 7.647, -4.994], [-4.718, 5.681, -4.994], [1.573, 2.55, -4.994], [-7.864, 5.681, -4.994], [-1.573, 5.109, -3.178], [-1.573, 3.217, -3.178], [1.573, 5.109, -3.178], [1.573, 3.217, -3.178], [-4.718, 5.109, -3.178], [-4.718, 3.217, -3.178], [-7.864, 5.109, -3.178], [-4.718, 8.314, -3.178], [-3.145, 2.55, -2.27], [0.0, 5.681, -2.27], [0.0, 2.55, -2.27], [0.0, 0.584, -2.27], [-3.145, 7.647, -2.27], [-3.145, 5.681, -2.27], [-6.291, 7.647, -2.27], [-6.291, 5.681, -2.27], [0.0, 5.109, -0.454], [0.0, 3.217, -0.454], [0.0, 0.012, -0.454], [-6.291, 8.314, -0.454], [-3.145, 5.109, -0.454], [-3.145, 3.217, -0.454], [-6.291, 5.109, -0.454], [-3.145, 8.314, -0.454], [-1.573, 2.55, 0.454], [1.573, 5.681, 0.454], [1.573, 2.55, 0.454], [-7.864, 5.681, 0.454], [-4.718, 2.55, 0.454], [-1.573, 5.681, 0.454], [-4.718, 7.647, 0.454], [-4.718, 5.681, 0.454], [1.573, 5.109, 2.27], [1.573, 3.217, 2.27], [-7.864, 5.109, 2.27], [-4.718, 8.314, 2.27], [-1.573, 5.109, 2.27], [-1.573, 3.217, 2.27], [-4.718, 5.109, 2.27], [-4.718, 3.217, 2.27], [0.0, 2.55, 3.178], [0.0, 0.584, 3.178], [-6.291, 7.647, 3.178], [-6.291, 5.681, 3.178], [-3.145, 2.55, 3.178], [0.0, 5.681, 3.178], [-3.145, 7.647, 3.178], [-3.145, 5.681, 3.178], [0.0, 0.012, 4.994], [-6.291, 8.314, 4.994], [-6.291, 5.109, 4.994], [-3.145, 8.314, 4.994], [0.0, 5.109, 4.994], [0.0, 3.217, 4.994], [-3.145, 5.109, 4.994], [-3.145, 3.217, 4.994], [1.573, 2.55, 5.904], [-7.869, 5.683, 5.906], [-4.72, 7.651, 5.909], [-4.726, 5.689, 5.886], [-1.57, 2.552, 5.907], [1.582, 5.686, 5.9], [-4.717, 2.551, 5.904], [-1.566, 5.688, 5.884], [-4.733, 5.116, 7.703], [-1.553, 5.114, 7.701], [1.596, 5.108, 7.72], [-7.875, 5.108, 7.73], [1.576, 3.216, 7.712], [-1.554, 3.217, 7.718], [-4.71, 3.22, 7.715], [-4.728, 8.313, 7.724], [-3.147, 5.698, 8.532], [0.039, 5.695, 8.595], [-6.316, 5.696, 8.619], [-3.138, 7.651, 8.621], [-3.133, 2.553, 8.626], [0.014, 2.553, 8.646], [-6.304, 7.65, 8.639], [0.007, 0.583, 8.69], [-3.136, 5.144, 10.339], [0.04, 5.139, 10.417], [0.038, 3.243, 10.438], [-6.31, 5.133, 10.442], [-3.157, 8.354, 10.415], [-3.102, 3.263, 10.425], [-6.315, 8.304, 10.456], [-6.281, 10.178, 10.52], [-1.562, 5.876, 11.008], [-4.696, 5.703, 11.168], [-4.69, 7.643, 11.375], [-4.707, 2.717, 11.407], [-1.565, 2.655, 11.429], [1.598, 2.699, 11.54], [1.572, 5.726, 11.475], [-7.846, 5.576, 11.54], [-1.623, 5.603, 12.785], [0.25, 1.169, 12.916], [-4.741, 4.934, 12.932], [-0.451, 3.6, 13.333], [-5.476, 7.941, 13.518], [0.978, 5.66, 13.565], [-7.247, 4.81, 13.573], [-2.888, 3.578, 14.016], [-3.382, 6.749, 14.072], [-7.772, 7.697, 14.33], [-6.485, 9.754, 14.785], [-5.278, 3.57, 14.885], [-0.667, 2.081, 15.146], [-5.668, 6.148, 15.086], [-1.344, 5.317, 15.087], [-4.445, 8.282, 15.836], [0.64, 4.174, 15.856], [-3.106, 1.997, 15.837], [-8.006, 5.881, 16.093], [-3.656, 4.996, 16.052], [-1.653, 3.689, 16.98], [-6.64, 7.829, 16.967], [-1.032, 0.615, 17.018], [-6.024, 4.713, 17.067], [-2.288, 6.844, 16.931], [-3.955, 3.412, 18.004], [0.414, 2.459, 17.845], [-0.265, 5.56, 17.877], [-5.201, 9.508, 18.065], [-4.614, 6.623, 17.925], [-3.143, 8.248, 19.102], [-1.893, 2.1, 19.001], [-2.572, 5.253, 18.924], [1.872, 4.104, 19.004], [-6.965, 6.297, 18.913], [-0.492, 3.906, 19.905], [-5.526, 7.983, 20.024], [0.163, 0.858, 19.922], [-4.878, 4.982, 19.988], [-1.102, 6.976, 19.954], [-2.838, 3.671, 20.916], [-7.828, 7.694, 21.035], [0.934, 5.579, 20.909], [-7.257, 4.789, 20.931], [-3.444, 6.652, 21.02], [-5.128, 3.334, 21.986], [-0.8, 2.209, 21.819], [-1.41, 5.441, 21.856], [-6.465, 9.585, 21.952], [-5.76, 6.346, 22.1]]}}], "notes_on_the_results": {"notes": ["in 1 of its 3 cells the two crystals have mixed, so the interface isn't abrupt: the barrier there is that of the mixed layer found, and not of the contact's own crystal and face, and the interface energy includes the heat of that reaction, as far as this thin cell and short search let it go", "the search could add or remove atoms at the chemical potentials given, as if from a reservoir, and the interface energy includes what that gained; had the two crystals been their only source, with pure elements left over or the alloy's proportions shifted, the same cells would give 1.81 J/m², or less if those elements reacted in turn"]}, "run_times": ["structure search with the learned potential PET-MAD, 3 runs (215 to 222 atoms): 990 to 1,120 s each on 16 vCPUs (AMD EPYC).", "r²SCAN relaxation in our DFT code, 3 runs (215 to 222 atoms): 301 to 359 s each on 16 vCPUs (AMD EPYC).", "r²SCAN single point in our DFT code (215 atoms): 4,689 s on 16 vCPUs (Intel Xeon).", "r²SCAN single point in our DFT code (216 atoms): 525 s on 16 vCPUs (AMD EPYC).", "r²SCAN single point in our DFT code (222 atoms): 180 s on 60 vCPUs (AMD EPYC)."]}